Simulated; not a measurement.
{"series": "addition to dangling bonds, as the cover of the other sites changes (reaction: GeH₂(g) → GeH₂*; crystal: Si; face: (001)-2×1; at the two atoms of one dimer (bare Ge and bare Ge))", "what_changes": "the cover of the other sites", "about": "These values are gathered from the members' own records, and the series may have further members that aren't given here. A pair of members is compared in the methods that have both. The methods disagree on it if two put it in opposite orders, each by more than any stated margin, and it's otherwise too close to tell if one is within that margin. Signs are counted likewise. A percentage is null where the mean size is within the margin. Agreement between methods doesn't show that they're right.", "quantities": [{"quantity": "the largest rise on the whole way from the reactants to the products, any desorption included, in eV", "methods_and_checks": [{"for": ["Cl", "H"], "about": "Plane-wave PAW DFT on slabs in the DFT code, with no zero-point terms. A learned potential proposed the structures, r²SCAN+rVV10 converged them, and any other method is a single point on those. This sort of step missed our check against measurements. Against the measured activation energy of acetylene's sticking on Si(001), with zero-point terms added and the lowest of our mechanisms, r²SCAN+rVV10 was 0.50 eV too low (311% of its size). On the same structures the error was 0.48 eV (302%) in HSE06-D3(BJ), 0.41 eV (255%) in rev-vdW-DF2, 0.01 eV (6%) in RPBE. An apparent activation energy of sticking is only a rough measure of the saddle's energy from the gas. RPBE has no dispersion term, so can put a state that dispersion binds, as it does a large adsorbed molecule, far too high. The methods' agreement is therefore also counted without it. A value “on a cluster” is a hybrid's on the slab, corrected to the named method on a cluster that is cut from it, and so isn't independent of that hybrid's."}, {"for": ["none"], "about": "Plane-wave PAW DFT on slabs in the DFT code, with no zero-point terms. A learned potential proposed the structures, r²SCAN+rVV10 converged them, and any other method is a single point on those. This sort of step missed our check against measurements. Against the measured activation energy of acetylene's sticking on Si(001), with zero-point terms added and the lowest of our mechanisms, r²SCAN+rVV10 was 0.50 eV too low (311% of its size). On the same structures the error was 0.48 eV (302%) in HSE06-D3(BJ), 0.41 eV (255%) in rev-vdW-DF2, 0.01 eV (6%) in RPBE. An apparent activation energy of sticking is only a rough measure of the saddle's energy from the gas. RPBE has no dispersion term, so can put a state that dispersion binds, as it does a large adsorbed molecule, far too high. The methods' agreement is therefore also counted without it."}], "members": [{"member": "Cl", "note": "No saddle was found.", "r²SCAN+rVV10": 0.0}, {"member": "H", "note": "No saddle was found.", "r²SCAN+rVV10": 0.0}, {"member": "none", "note": "No saddle was found.", "r²SCAN+rVV10": 0.0}]}, {"quantity": "the reaction energy, in eV", "methods_and_checks": [{"for": ["Cl", "H"], "about": "Plane-wave PAW DFT on slabs in the DFT code, with no zero-point terms. A learned potential proposed the structures, r²SCAN+rVV10 converged them, and any other method is a single point on those. This sort of step missed our check against measurements. Against the measured activation energy of acetylene's sticking on Si(001), with zero-point terms added and the lowest of our mechanisms, r²SCAN+rVV10 was 0.50 eV too low (311% of its size). On the same structures the error was 0.48 eV (302%) in HSE06-D3(BJ), 0.41 eV (255%) in rev-vdW-DF2, 0.01 eV (6%) in RPBE. An apparent activation energy of sticking is only a rough measure of the saddle's energy from the gas. RPBE has no dispersion term, so can put a state that dispersion binds, as it does a large adsorbed molecule, far too high. The methods' agreement is therefore also counted without it. A value “on a cluster” is a hybrid's on the slab, corrected to the named method on a cluster that is cut from it, and so isn't independent of that hybrid's."}, {"for": ["none"], "about": "Plane-wave PAW DFT on slabs in the DFT code, with no zero-point terms. A learned potential proposed the structures, r²SCAN+rVV10 converged them, and any other method is a single point on those. This sort of step missed our check against measurements. Against the measured activation energy of acetylene's sticking on Si(001), with zero-point terms added and the lowest of our mechanisms, r²SCAN+rVV10 was 0.50 eV too low (311% of its size). On the same structures the error was 0.48 eV (302%) in HSE06-D3(BJ), 0.41 eV (255%) in rev-vdW-DF2, 0.01 eV (6%) in RPBE. An apparent activation energy of sticking is only a rough measure of the saddle's energy from the gas. RPBE has no dispersion term, so can put a state that dispersion binds, as it does a large adsorbed molecule, far too high. The methods' agreement is therefore also counted without it."}], "members": [{"member": "Cl", "r²SCAN+rVV10": -2.94, "CCSD(T) on a cluster": -2.83, "HSE06-D3(BJ)": -2.88, "rev-vdW-DF2": -2.41, "RPBE": -1.89, "ωB97M-V": -2.63}, {"member": "H", "r²SCAN+rVV10": -2.84, "CCSD(T) on a cluster": -2.72, "HSE06-D3(BJ)": -2.78, "rev-vdW-DF2": -2.32, "RPBE": -1.9, "ωB97M-V": -2.54}, {"member": "none", "r²SCAN+rVV10": -2.65, "HSE06-D3(BJ)": -2.58, "rev-vdW-DF2": -2.15, "RPBE": -1.73}], "agreement": {"margin": 0.03, "all methods but CCSD(T) on a cluster and RPBE": {"on_each_member's_sign": {"agree": 3, "disagree": 0}, "on_each_pair's_order": {"agree": 3, "disagree": 0}}, "all methods": {"on_each_member's_sign": {"agree": 3, "disagree": 0}, "on_each_pair's_order": {"agree": 2, "disagree": 0, "too_close_to_tell": 1}}, "HSE06-D3(BJ) against r²SCAN+rVV10": {"on_each_member's_sign": {"agree": 3, "disagree": 0}, "on_each_pair's_order": {"agree": 3, "disagree": 0}, "mean_difference": 0.0633, "mean_absolute_difference_as_percent_of_the_mean_size": 2.3, "mean_absolute_difference_in_changes_between_members_as_percent_of_their_mean_size": 3.4}, "rev-vdW-DF2 against r²SCAN+rVV10": {"on_each_member's_sign": {"agree": 3, "disagree": 0}, "on_each_pair's_order": {"agree": 3, "disagree": 0}, "mean_difference": 0.517, "mean_absolute_difference_as_percent_of_the_mean_size": 18.4, "mean_absolute_difference_in_changes_between_members_as_percent_of_their_mean_size": 10.3}, "ωB97M-V against r²SCAN+rVV10": {"on_each_member's_sign": {"agree": 2, "disagree": 0}, "on_each_pair's_order": {"agree": 1, "disagree": 0}, "mean_difference": 0.305, "mean_absolute_difference_as_percent_of_the_mean_size": 10.6, "mean_absolute_difference_in_changes_between_members_as_percent_of_their_mean_size": 10.0}, "RPBE against r²SCAN+rVV10": {"on_each_member's_sign": {"agree": 3, "disagree": 0}, "on_each_pair's_order": {"agree": 2, "disagree": 0, "too_close_to_tell": 1}, "mean_difference": 0.97, "mean_absolute_difference_as_percent_of_the_mean_size": 34.5, "mean_absolute_difference_in_changes_between_members_as_percent_of_their_mean_size": 44.8}, "CCSD(T) on a cluster against r²SCAN+rVV10": {"on_each_member's_sign": {"agree": 2, "disagree": 0}, "on_each_pair's_order": {"agree": 1, "disagree": 0}, "mean_difference": 0.115, "mean_absolute_difference_as_percent_of_the_mean_size": 4.0, "mean_absolute_difference_in_changes_between_members_as_percent_of_their_mean_size": 10.0}}}]}